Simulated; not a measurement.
{"material": "amorphous Si₀.₉Mg₀.₁O₁.₉ on GaSb", "family": "amorphous insulators on silicon, germanium and other cubic channels", "design": {"channel": "GaSb", "host": "Si", "guest": "Mg", "share": 0.1, "nitrogen": 0}, "what": "one cell of amorphous Si₀.₉Mg₀.₁O₁.₉", "formula": "Mg4O76Si36", "method": "Quenched from the melt with the learned potential PET-MAD, which also gave the vibrations, and relaxed with its cell in r²SCAN (our DFT code). The gap with vibrations is from one snapshot, so its difference from the gap at rest is noisy. A gap is at Γ. It passes over one filled level for every 20 anions, and up to as many empty ones that are spread over fewer than ten atoms. The optical permittivity is from r²SCAN in VASP.", "check_against_measurements": {"summary": "This method failed its check, against internal photoemission from one group on 12 channels and photoemission from seven groups on silicon. Between channels, a change in the insulator's conduction edge over the channel's valence edge was 0.68 eV off (root mean square), where 0.5 was allowed and predicting no change gives 0.70. A change of insulator was 0.69 eV off for electrons, against 0.64, and 0.87 for holes, against 0.92. Without silica, both were about twice as far off as predicting no change. Against internal photoemission, the conduction edges of insulators other than silica lay 0.5 eV too low on silicon, on average, and 0.5 eV too high on germanium. Barriers for holes were 0.7 eV too high on average, and Al₂O₃'s and HfO₂'s on silicon 0.9 to 2.3 eV too high. Nine of the alloy channels weren't compared, SiGe among them. The channel's gap, which the barrier for electrons subtracts, is unchecked, as are the density, the permittivity and the bonds.", "properties": {}}, "caveats": ["By our own rule, a cell is partly crystallised if its cations' strongest Bragg peak is over half a perfect crystal's. Glassy ones have 0.15 to 0.4 of it, and some lie between.", "The hybrid's gaps of these glasses can miss those of real films by about 2 eV either way. Silica's is 9.9 eV against a measured 8.9 (Afanas'ev and Stesmans, 2000)."], "quench_ps": 13.8, "partly_crystallised": false, "density_g_cm3": 2.327, "optical_permittivity_zz": 2.233, "gap_ev": {"r2scan": 4.642, "hse06": 5.74, "dielectric_dependent_pbe0": 8.521, "dielectric_dependent_pbe0_with_vibrations": 8.365}, "cations": {"Mg": {"anions_around": 4.5, "median_bond_angstrom": 2.014}, "Si": {"anions_around": 4.0, "median_bond_angstrom": 1.621}}, "largest_force_left_ev_angstrom": 0.02, "structure_from_learned_potential": {"lattice_angstrom": [[11.868, 0.0, 0.0], [0.0, 11.868, 0.0], [0.0, 0.0, 11.868]], "sites_fractional": [["O", 0.7515, 0.0877, 0.9442], ["O", 0.5826, 0.9553, 0.8708], ["O", 0.4106, 0.4978, 0.3759], ["O", 0.1986, 0.4668, 0.3296], ["O", 0.5278, 0.0087, 0.526], ["O", 0.5961, 0.1078, 0.7157], ["O", 0.284, 0.5946, 0.6143], ["Si", 0.9272, 0.6132, 0.4765], ["O", 0.6916, 0.1262, 0.2155], ["O", 0.1347, 0.9077, 0.4645], ["O", 0.7037, 0.4182, 0.7053], ["O", 0.515, 0.7169, 0.4906], ["O", 0.5521, 0.374, 0.5355], ["O", 0.3117, 0.5994, 0.198], ["Si", 0.2474, 0.5609, 0.7365], ["O", 0.2116, 0.6602, 0.8251], ["Si", 0.274, 0.7337, 0.9224], ["Si", 0.2162, 0.9698, 0.5559], ["O", 0.84, 0.6028, 0.3676], ["O", 0.3115, 0.2873, 0.8373], ["O", 0.8317, 0.9722, 0.177], ["Si", 0.5705, 0.267, 0.4528], ["Si", 0.4319, 0.0517, 0.4342], ["Si", 0.8913, 0.8306, 0.8724], ["Si", 0.5527, 0.6986, 0.6189], ["O", 0.7738, 0.3058, 0.1567], ["Si", 0.3237, 0.488, 0.2772], ["O", 0.1078, 0.2135, 0.4626], ["O", 0.3685, 0.6799, 0.0029], ["Si", 0.9176, 0.8689, 0.2158], ["Si", 0.0578, 0.371, 0.7579], ["Si", 0.0466, 0.8255, 0.0044], ["O", 0.9392, 0.9148, 0.5702], ["O", 0.6357, 0.9586, 0.0829], ["O", 0.4841, 0.7454, 0.1942], ["O", 0.1907, 0.2224, 0.2567], ["Mg", 0.5166, 0.8278, 0.3295], ["O", 0.7955, 0.2593, 0.8126], ["O", 0.799, 0.5753, 0.8059], ["O", 0.7915, 0.4278, 0.9489], ["Si", 0.8675, 0.021, 0.6146], ["O", 0.9315, 0.134, 0.5725], ["Si", 0.8, 0.6649, 0.7023], ["O", 0.1422, 0.47, 0.7344], ["O", 0.174, 0.3742, 0.0851], ["Mg", 0.8709, 0.1447, 0.18], ["O", 0.0182, 0.5126, 0.4614], ["O", 0.8271, 0.5308, 0.1371], ["O", 0.9303, 0.415, 0.7635], ["Si", 0.835, 0.1352, 0.8457], ["Si", 0.2047, 0.2446, 0.1249], ["Si", 0.8854, 0.6108, 0.2382], ["Mg", 0.8957, 0.583, 0.9373], ["O", 0.6609, 0.9067, 0.306], ["O", 0.9597, 0.1368, 0.9023], ["O", 0.0158, 0.3508, 0.3132], ["O", 0.5333, 0.5593, 0.6398], ["Si", 0.5757, 0.4289, 0.6581], ["O", 0.9821, 0.1377, 0.2877], ["O", 0.0744, 0.2626, 0.6802], ["Si", 0.0645, 0.1673, 0.5822], ["Si", 0.6288, 0.0746, 0.5847], ["O", 0.8693, 0.7408, 0.1989], ["O", 0.56, 0.3065, 0.13], ["O", 0.363, 0.3847, 0.1888], ["O", 0.1357, 0.059, 0.6247], ["Si", 0.691, 0.983, 0.2054], ["Si", 0.0072, 0.8625, 0.4637], ["O", 0.197, 0.1151, 0.8805], ["O", 0.4376, 0.1181, 0.8903], ["O", 0.7746, 0.8697, 0.9271], ["O", 0.418, 0.9834, 0.723], ["O", 0.465, 0.7658, 0.7003], ["Si", 0.7987, 0.4019, 0.8035], ["O", 0.5028, 0.3632, 0.7524], ["Si", 0.367, 0.8576, 0.7251], ["O", 0.8588, 0.6081, 0.5931], ["Si", 0.0717, 0.2255, 0.3305], ["O", 0.5049, 0.536, 0.1122], ["O", 0.4631, 0.189, 0.4194], ["Si", 0.6843, 0.9672, 0.9576], ["O", 0.3111, 0.1988, 0.0514], ["O", 0.9419, 0.7355, 0.9668], ["O", 0.8755, 0.7707, 0.7529], ["O", 0.0971, 0.1741, 0.0655], ["O", 0.4489, 0.3837, 0.9692], ["Si", 0.0659, 0.4745, 0.3378], ["O", 0.3249, 0.8398, 0.8533], ["O", 0.9554, 0.3513, 0.0729], ["Si", 0.3183, 0.176, 0.9154], ["O", 0.3108, 0.0469, 0.4993], ["Si", 0.0663, 0.4048, 0.0107], ["O", 0.6808, 0.7188, 0.6637], ["O", 0.7411, 0.9991, 0.5736], ["O", 0.8513, 0.037, 0.7512], ["O", 0.0415, 0.5242, 0.9645], ["O", 0.021, 0.8786, 0.1265], ["Si", 0.4212, 0.6496, 0.1295], ["Si", 0.6532, 0.2602, 0.2137], ["Si", 0.4674, 0.4055, 0.1017], ["Si", 0.0844, 0.1719, 0.9306], ["O", 0.9994, 0.7279, 0.4735], ["Mg", 0.4009, 0.5845, 0.5049], ["O", 0.9513, 0.8932, 0.3432], ["O", 0.6602, 0.1901, 0.5209], ["O", 0.6344, 0.3079, 0.3378], ["O", 0.1716, 0.7818, 0.0016], ["O", 0.0144, 0.5644, 0.2444], ["O", 0.0031, 0.9081, 0.8993], ["Si", 0.5088, 0.0444, 0.7998], ["Si", 0.4044, 0.3876, 0.8425], ["O", 0.4337, 0.9711, 0.3302], ["O", 0.0817, 0.315, 0.893], ["Si", 0.8304, 0.4045, 0.0798], ["O", 0.2652, 0.8681, 0.6343], ["O", 0.3475, 0.5033, 0.8102]]}, "structure_after_r2scan": {"lattice_angstrom": [[12.047, 0.217, 0.012], [0.217, 11.915, -0.1], [0.012, -0.1, 11.558]], "sites_fractional": [["O", 0.8012, 0.0829, 0.9752], ["O", 0.6291, 0.9928, 0.863], ["O", 0.3999, 0.4867, 0.4006], ["O", 0.1951, 0.4558, 0.3359], ["O", 0.5256, 0.0056, 0.5173], ["O", 0.5872, 0.1232, 0.6965], ["O", 0.2595, 0.6152, 0.6079], ["Si", 0.9284, 0.6141, 0.4812], ["O", 0.688, 0.1308, 0.2138], ["O", 0.1436, 0.8964, 0.4774], ["O", 0.7138, 0.4149, 0.7076], ["O", 0.5049, 0.7217, 0.4895], ["O", 0.554, 0.3624, 0.549], ["O", 0.3123, 0.5956, 0.2193], ["Si", 0.233, 0.5687, 0.7303], ["O", 0.2117, 0.6606, 0.8351], ["Si", 0.2769, 0.7319, 0.9329], ["Si", 0.2167, 0.971, 0.5677], ["O", 0.8434, 0.6091, 0.3685], ["O", 0.3276, 0.2861, 0.8228], ["O", 0.8245, 0.9659, 0.1919], ["Si", 0.5592, 0.2666, 0.449], ["Si", 0.4218, 0.0561, 0.4361], ["Si", 0.9007, 0.8324, 0.8637], ["Si", 0.5546, 0.6983, 0.6161], ["O", 0.7631, 0.3118, 0.1545], ["Si", 0.3205, 0.48, 0.2935], ["O", 0.087, 0.1878, 0.4522], ["O", 0.3639, 0.6674, 0.0151], ["Si", 0.9196, 0.8665, 0.2163], ["Si", 0.0548, 0.3776, 0.7522], ["Si", 0.051, 0.8277, 0.9987], ["O", 0.9441, 0.9197, 0.5672], ["O", 0.6417, 0.9648, 0.0832], ["O", 0.4755, 0.7431, 0.2063], ["O", 0.183, 0.2059, 0.2515], ["Mg", 0.5076, 0.8373, 0.336], ["O", 0.7952, 0.2407, 0.8194], ["O", 0.7873, 0.613, 0.8166], ["O", 0.7823, 0.4256, 0.9442], ["Si", 0.8641, 0.0179, 0.618], ["O", 0.9221, 0.1366, 0.5933], ["Si", 0.795, 0.6825, 0.702], ["O", 0.1261, 0.4838, 0.7316], ["O", 0.1622, 0.3663, 0.0921], ["Mg", 0.8585, 0.134, 0.1531], ["O", 0.0138, 0.5066, 0.4656], ["O", 0.829, 0.5301, 0.1348], ["O", 0.9241, 0.4075, 0.7698], ["Si", 0.8558, 0.1234, 0.8505], ["Si", 0.2004, 0.2353, 0.1191], ["Si", 0.89, 0.6092, 0.2367], ["Mg", 0.8881, 0.5889, 0.9388], ["O", 0.6466, 0.9168, 0.3149], ["O", 0.9873, 0.1365, 0.8591], ["O", 0.0141, 0.3448, 0.3111], ["O", 0.5497, 0.5606, 0.6369], ["Si", 0.5847, 0.431, 0.6649], ["O", 0.9712, 0.1381, 0.2603], ["O", 0.0758, 0.2744, 0.6641], ["Si", 0.054, 0.1643, 0.583], ["Si", 0.6269, 0.0736, 0.5685], ["O", 0.8788, 0.7381, 0.1938], ["O", 0.5546, 0.3026, 0.1115], ["O", 0.3635, 0.3801, 0.1999], ["O", 0.1278, 0.0594, 0.632], ["Si", 0.6869, 0.9872, 0.2142], ["Si", 0.0176, 0.8561, 0.4677], ["O", 0.2181, 0.1175, 0.8609], ["O", 0.4523, 0.1213, 0.8917], ["O", 0.791, 0.8668, 0.9385], ["O", 0.4486, 0.9659, 0.7377], ["O", 0.4617, 0.7504, 0.707], ["Si", 0.7988, 0.377, 0.8072], ["O", 0.5205, 0.3811, 0.7745], ["Si", 0.3779, 0.8548, 0.7395], ["O", 0.8568, 0.6115, 0.5973], ["Si", 0.06, 0.2141, 0.3177], ["O", 0.5035, 0.5304, 0.1297], ["O", 0.4498, 0.1929, 0.4275], ["Si", 0.7117, 0.9743, 0.9671], ["O", 0.3126, 0.2025, 0.0457], ["O", 0.9589, 0.7341, 0.9518], ["O", 0.8748, 0.7891, 0.7361], ["O", 0.1038, 0.166, 0.0465], ["O", 0.417, 0.4054, 0.9751], ["Si", 0.0642, 0.4654, 0.3401], ["O", 0.3346, 0.8349, 0.8692], ["O", 0.946, 0.3381, 0.0618], ["Si", 0.3313, 0.1794, 0.907], ["O", 0.3076, 0.0491, 0.5124], ["Si", 0.058, 0.3971, 0.0119], ["O", 0.6786, 0.7347, 0.6504], ["O", 0.7413, 0.9994, 0.5709], ["O", 0.8447, 0.0203, 0.7598], ["O", 0.0279, 0.5168, 0.9706], ["O", 0.0128, 0.8856, 0.1193], ["Si", 0.4172, 0.6437, 0.1455], ["Si", 0.6448, 0.2637, 0.2058], ["Si", 0.4597, 0.4055, 0.1062], ["Si", 0.1027, 0.1718, 0.9083], ["O", 0.0044, 0.7231, 0.4805], ["Mg", 0.3845, 0.6059, 0.5064], ["O", 0.9674, 0.8865, 0.3424], ["O", 0.657, 0.1789, 0.4905], ["O", 0.6081, 0.3156, 0.3288], ["O", 0.1765, 0.7892, 0.0115], ["O", 0.0154, 0.5555, 0.2437], ["O", 0.0092, 0.9096, 0.8908], ["Si", 0.5277, 0.0532, 0.7963], ["Si", 0.4023, 0.3957, 0.8384], ["O", 0.4174, 0.9787, 0.326], ["O", 0.0915, 0.3167, 0.8849], ["Si", 0.8256, 0.4028, 0.0771], ["O", 0.2737, 0.8804, 0.6544], ["O", 0.3389, 0.4974, 0.7795]]}, "run_times": ["r²SCAN and HSE06 on the channel's crystal in our DFT code (8 atoms): 64 s on 16 vCPUs (AMD EPYC).", "melt, quench and vibrations of the glass with PET-MAD, 6 runs (116 atoms): 1,085 to 1,237 s each on 4 vCPUs (Intel Xeon).", "r²SCAN relaxation of the glass in our DFT code, 6 runs (116 atoms): 180 to 485 s each on 16 vCPUs (AMD EPYC, Intel Xeon).", "levels of the glass in our DFT code, once with HSE06 and twice with dielectric-dependent PBE0, 6 runs (116 atoms): 208 to 313 s each on 16 vCPUs (AMD EPYC).", "melt and quench of the insulator on the channel with PET-MAD, 10 runs (274 atoms): 1,250 to 1,542 s each on 16 vCPUs (AMD EPYC).", "r²SCAN relaxation of the stack in our DFT code, 10 runs (274 atoms): 437 to 1,394 s each on 16 vCPUs (Intel Xeon)."]}